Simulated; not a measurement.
{"formula": "MnWO4", "space_group": "P2/c", "property": "relaxed structure and ground state", "method": {"name": "vdW-DF-cx", "program": "VASP 6.6.1", "in_general": "The crystal is relaxed with density functional theory in VASP, a plane-wave PAW code, using vdW-DF-cx, a nonlocal van der Waals functional, with spin. DFT starts from a learned potential's guess (PET-MAD or PET-OMat) where that lies near the starting structure, and from the starting structure too where the guess goes far. A few collinear magnetic orders are tried wherever a moment survives, and the relaxation keeps the starting symmetry unless such an order lowers it. All this is at 0 K, for perfectly ordered crystals, without zero-point energy, spin–orbit coupling or a Hubbard U. VASP gives the energies, forces and stresses, and our own optimiser moves the atoms and the cell, with the stress corrected for the finite cutoff.", "caveats": ["This functional's exchange is a GGA's, which makes a magnetic insulator's gap far too narrow, or closes it. In our test rev-vdW-DF2 gave NiCl₂ 1.0 eV, where HSE06 gave 4.2."]}, "notes": ["This functional's exchange is a GGA's, which makes a magnetic insulator's gap far too narrow, or closes it. In our test rev-vdW-DF2 gave NiCl₂ 1.0 eV, where HSE06 gave 4.2."], "values": {"volume_Å3_per_atom": 11.21, "density_g_per_cm3": 7.48, "formation_energy_eV_per_atom": -2.052, "band_gap_eV": 1.19, "least_direct_gap_eV": 1.31, "magnetic_order": "antiferromagnetic", "net_spin_moment_μB_per_formula_unit": 0.0, "largest_atomic_spin_moment_μB": 3.88}, "structure": {"cell": {"a": 4.726, "b": 5.715, "c": 4.98, "beta": 91.08}, "sites": [["Mn", "2e", 0, 0.1762, 0.25], ["W", "2f", 0.5, 0.6778, 0.25], ["O", "4g", 0.2425, 0.1234, 0.5994], ["O", "4g", 0.283, 0.394, 0.0624]], "relaxed_in": "vdW-DF-cx", "starting_structure": "a measured one from the Crystallography Open Database", "before_relaxation": {"space_group": "P2/c", "cell": {"a": 4.828, "b": 5.761, "c": 4.997, "beta": 91.14}, "sites": [["Mn", "2e", 0, 0.1849, 0.25], ["W", "2f", 0.5, 0.68, 0.25], ["O", "4g", 0.25, 0.125, 0.608], ["O", "4g", 0.289, 0.398, 0.059]]}}, "measured": ["Measured at an unlisted temperature: a = 4.828 Å, b = 5.761 Å, c = 4.997 Å and β = 91.14° (Zeitschrift für Kristallographie 207, 193, 1993; COD 9013908). The relaxed volume is 3.2% smaller. In the measured cell, the relaxed fractional coordinates put every atom within 0.06 Å of its measured place."], "notes_on_the_results": {"notes": ["Relaxed MnWO₄: space group P2/c, 12 atoms in the primitive cell, 11.21 Å³ per atom, 7.48 g/cm³", "Neighbours: Mn has 6 O (2 at 2.06, 2 at 2.09 and 2 at 2.20 Å) [MnO₆ octahedron, angles 78 to 106°]. W has 6 O (2 at 1.82, 2 at 1.92 and 2 at 2.13 Å) [WO₆ octahedron, uneven bonds, angles 75 to 103°]. O1 has 1 W at 1.82 Å and 2 Mn at 2.09 and 2.20 Å. O2 has 2 W at 1.92 and 2.13 Å and 1 Mn at 2.06 Å. The shortest Mn–Mn distance is 3.20 Å, W–W 3.21 Å and Mn–W 3.50 Å.", "Formation energy: −2.052 eV per atom, from antiferromagnetic fcc Mn (space group Fm-3m, not its usual form), bcc W (space group Im-3m) and O₂ molecules.", "Magnetism: antiferromagnetic, with no net moment. Spins are parallel out to 4.46 Å, and opposed in all of the Mn–Mn pairs at 4.73 Å and in none at 4.98 Å. The spins form alternating (100) layers, 4.7 Å apart. The moments within atomic spheres, whose radii are about 0.4 of each atom's shortest bond and so grow with it, are Mn ±3.88 μB.", "This is the lowest state found from 14 collinear starts. On the structure relaxed from parallel spins, rougher runs with fewer k-points give the states these energies in meV per Mn, by the share of Mn–Mn pairs that are opposed: this order (none at 3.22 Å and all at 4.75 Å), −48; half at 3.22 Å and none at 4.75 Å, −43; all at 3.22 Å and all at 4.75 Å, −42; half at 3.22 Å and all at 4.75 Å, −42; parallel, 0. With each relaxed and with the full k-points, this state lies 50 meV per Mn below parallel spins. The list leaves out further states, from −42 up.", "Band gap (vdW-DF-cx): 1.19 eV, indirect. The least direct gap is 1.31 eV. That is in the zone of the magnetic cell, which is twice as large as the crystal's primitive cell and folds its bands."]}, "run_times": {"this_calculation": ["VASP, vdW-DF-cx single point, 10 runs (12 atoms, spin-polarised): from 77 s (72 k-points, light settings) to 4.7 min (192 k-points) on 16 vCPUs, summing to 22 min.", "VASP, vdW-DF-cx single point, 13 runs (spin-polarised): from 3.4 min (24 atoms, 36 k-points, light settings) to 52 min (48 atoms, 18 k-points, light settings) on 32 vCPUs, summing to 2.1 h.", "The learned potential PET-OMat, finite-difference Hessian to precondition DFT's relaxation, 3 runs: from 8 s (12 atoms) to 12 s (24 atoms) on 4 vCPUs (AMD EPYC), summing to 28 s.", "VASP, vdW-DF-cx relaxation, 2 runs (12 atoms, spin-polarised): 3.4 min (72 k-points, 3 steps) and 3.5 min (36 k-points, 5 steps) on 16 vCPUs (AMD EPYC).", "VASP, vdW-DF-cx relaxation (24 atoms, 16 k-points, spin-polarised, 4 steps): 9.2 min on 32 vCPUs (Intel Xeon).", "VASP, vdW-DF-cx single point with band energies (24 atoms, 72 k-points, bands at 194 k-points, spin-polarised): 28 min on 32 vCPUs (Intel Xeon).", "Together these used 96 vCPU-hours."]}}